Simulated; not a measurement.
{"formula": "ScHf", "space_group": "P-6m2", "property": "plasma frequency and Fermi velocity", "method": {"name": "r²SCAN", "program": "The DFT code and BoltzTraP2 26.3.1", "known_error": "In our tests on 28 metals, its plasma frequencies missed the measured ones by 13% in the median and were mostly too high, most of all in the magnets Fe and FeSn, at 1.7 and 2.6 times the measured."}, "notes": ["BoltzTraP2 interpolated the bands from 308 irreducible k-points. The sums over the Fermi surface are at 300 K, without spin–orbit coupling. The plasma frequency is Drude's, unscreened. All electrons are taken to have one mean free path λ, which isn't calculated. Correlations that make electrons heavier are left out.", "These are the figures of the magnetic order that is given, and can change much with that order."], "caution": "The crystal's structure or ground state is in some doubt; see the notes after the results.", "structure": {"cell": {"a": 3.24, "c": 5.101}, "sites": [["Sc", "1a", 0, 0, 0], ["Hf", "1d", "1/3", "2/3", 0.5]], "relaxed_in": "r²SCAN", "starting_structure": "a calculated one from the Materials Project"}, "values": {"plasma_frequency_eV": 3.46, "rms_fermi_velocity_1e5_m_per_s": 3.09, "resistivity_times_mean_free_path_1e-16_ohm_m2": 13.5, "lowest_plasma_frequency_eV": 3.44, "highest_plasma_frequency_eV": 3.5, "resistivity_times_mean_free_path_along_best_axis_1e-16_ohm_m2": 12.8, "resistivity_times_mean_free_path_along_worst_axis_1e-16_ohm_m2": 13.9, "spin_polarisation_of_current_percent": -17}, "ground_state": {"method": "r²SCAN", "program": "dft", "energy_above_hull_meV_per_atom": 39, "magnetic_order": "ferromagnetic", "kind_of_order_is_decided_in_this_method": false}, "notes_on_the_results": {"notes": ["The plasma frequency is 3.44 eV in the ab plane and 3.50 along c, with a root mean square of 3.46.", "The resistivity times λ is 13.9 × 10⁻¹⁶ Ω m² in the ab plane and 12.8 along c, with a harmonic mean of 13.5.", "The mean plasma frequency is 2.23 eV for the majority spin and 2.64 eV for the minority spin, which add in squares. In these sums the two spins have 0.55 and 0.56 states per eV and atom, with root-mean-square velocities of 2.85 and 3.31 × 10⁵ m/s. With one relaxation time, the current's spin polarisation is 17%, in favour of the minority spin.", "The remaining notes are on the crystal's structure and ground state.", "The magnetic order is undecided, since the lowest states are too close to rank with confidence. DFT often gives a metal weak moments that the real one lacks, so this one's may not be real."]}, "run_times": {"this_property": ["r²SCAN single point with band energies, 3 runs (2 atoms, 5,200 k-points, spin-polarised): from 30 s (bands at 120 k-points) to 45 s (bands at 320 k-points) on 4 vCPUs (Intel Xeon), summing to 1.9 min.", "BoltzTraP2, band interpolation and Boltzmann transport, 2 runs (2 atoms): 6 s (7 bands, 120 irreducible k-points) and 6 s (8 bands, 308 irreducible k-points) on 4 vCPUs (Intel Xeon).", "Together these used 8.2 vCPU-minutes."]}}